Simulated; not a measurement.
{"formula": "NaCuNpTe3", "space_group": "Cmcm", "property": "band gap", "method": {"name": "HSE06, without phonons or spin–orbit coupling", "program": "dft", "known_error": "We have no test on such magnets, and in our tests on four magnetic dioxides of actinides HSE06 missed the measured gap by 0.3 eV on average."}, "notes": ["Whether the gap is direct is judged in the zone of the magnetic cell, which is twice as large as the crystal's primitive cell and folds its bands.", "Spin–orbit coupling, which is left out, splits a partly filled f shell, and may change this gap markedly.", "The remaining notes are on the crystal's structure and ground state.", "A partly filled 5f shell has several states in r²SCAN, and a calculation can end in one that is up to 0.1 eV per atom above the lowest, with another gap and another ranking of the magnetic orders.", "The ground state's moments on neptunium are the spins alone, without the orbital moments that spin–orbit coupling brings. The real moments on neptunium, and their order, may be quite different, or they may vanish.", "r²SCAN+rVV10 can choose the wrong magnetic order, or give one to a crystal that really has none."], "caution": "The crystal's structure or ground state is in some doubt; see the notes after the results.", "values": {"band_gap_eV": 1.13, "gap_type": "indirect", "least_direct_gap_eV": 1.25, "band_gap_with_spin_orbit_eV": null}, "structure": {"cell": {"a": 4.266, "b": 14.368, "c": 11.312}, "sites": [["Na", "4c", 0, 0.2418, 0.25], ["Cu", "4c", 0, 0.527, 0.25], ["Np", "4a", 0, 0, 0], ["Te", "4c", 0, 0.9186, 0.25], ["Te", "8f", 0, 0.3597, 0.5709]], "relaxed_in": "r²SCAN+rVV10", "starting_structure": "a calculated one from the Alexandria database"}, "ground_state": {"method": "r²SCAN+rVV10", "program": "dft", "energy_above_hull_meV_per_atom": 26, "band_gap_eV": 0.53, "band_gap_with_spin_orbit_eV": 0.5, "magnetic_order": "antiferromagnetic"}, "notes_on_the_results": {"notes": ["HSE06 with spin–orbit coupling isn't set up here for magnets. The change that the coupling makes in r²SCAN+rVV10 would leave a gap of 1.10 eV, but what it does to this partly filled shell there needn't hold in HSE06.", "The remaining notes are on the crystal's structure and ground state.", "The ground state's band edges weren't searched for again with spin–orbit coupling, so its gap with that may be too wide."]}, "run_times": {"this_property": ["HSE06 single point with band energies (24 atoms, 12 k-points, bands at 7 k-points, spin-polarised): 20 min on 32 vCPUs (AMD EPYC).", "PBEsol+U single point, with its SCF unconverged, 2 runs (24 atoms, 6 k-points, spin-polarised): 4.5 to 13 min each on 4 vCPUs.", "PBEsol+U single point (24 atoms, 6 k-points, spin-polarised): 3.5 min on 16 vCPUs (Intel Xeon).", "PBEsol+U single point (24 atoms, 6 k-points, spin-polarised): 45 s on 4 vCPUs (Intel Xeon).", "PBEsol+U search for the lowest filling of the orbitals (24 atoms, 6 k-points, spin-polarised, light settings): 8.1 min on 4 vCPUs (Intel Xeon).", "HSE06 single point with band energies, with its SCF unconverged, 2 runs (24 atoms, 12 k-points, bands at 8 k-points, spin-polarised): 7.4 to 14 min each on 32 vCPUs (Intel Xeon).", "Together these used 25 vCPU-hours."]}}